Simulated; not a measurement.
{"formula": "CaB8O11(OH)4", "space_group": "P2_1", "property": "spin–orbit splittings at the band edges", "method": {"name": "r²SCAN with spin–orbit coupling", "program": "dft", "known_error": "In our tests on 11 semiconductors with no atom heavier than tellurium, r²SCAN's split-off energies were typically 5% under the measured ones (in Carrier and Wei, arXiv:cond-mat/0403409), while its gaps are usually too narrow, and its spin splittings have had only one test against measurement (Sakano et al., arXiv:1205.3005)."}, "notes": ["The bands, and so the gap, were made self-consistent with spin–orbit coupling, with no atom moved.", "The remaining notes are on the crystal's structure and ground state.", "The gap in r²SCAN is typically 20 to 30% too narrow, by our tests."], "structure": {"cell": {"a": 7.446, "b": 8.321, "c": 9.778, "beta": 108.06}, "sites": [["Ca", "2a", 0.0987, 0.0011, 0.2777], ["H", "2a", 0.3272, 0.5241, 0.906], ["H", "2a", 0.373, 0.5293, 0.1782], ["H", "2a", 0.3645, 0.05, 0.5692], ["H", "2a", 0.3643, 0.0136, 0.1026], ["B", "2a", 0.013, 0.3329, 0.4869], ["B", "2a", 0.0375, 0.3428, 0.0193], ["B", "2a", 0.0816, 0.0925, 0.9029], ["B", "2a", 0.0872, 0.0922, 0.6428], ["B", "2a", 0.1267, 0.3785, 0.2822], ["B", "2a", 0.3848, 0.0825, 0.8492], ["B", "2a", 0.4053, 0.4802, 0.7308], ["B", "2a", 0.4159, 0.4716, 0.48], ["O", "2a", -0.0003, 0.2479, 0.6024], ["O", "2a", 0.0162, 0.2567, 0.8971], ["O", "2a", 0.0103, 0.0193, 0.7549], ["O", "2a", 0.0195, 0.9992, 0.0044], ["O", "2a", 0.0531, 0.9866, 0.5204], ["O", "2a", 0.0752, 0.2705, 0.3804], ["O", "2a", 0.1096, 0.2828, 0.1547], ["O", "2a", 0.2746, 0.5097, 0.8017], ["O", "2a", 0.2892, 0.0858, 0.9473], ["O", "2a", 0.2938, 0.106, 0.7069], ["O", "2a", 0.3175, 0.443, 0.3399], ["O", "2a", 0.3328, 0.4523, 0.5862], ["O", "2a", 0.4008, 0.0239, 0.4827], ["O", "2a", 0.4039, 0.9769, 0.2048], ["O", "2a", 0.4248, 0.5527, 0.1001]], "relaxed_in": "r²SCAN", "starting_structure": "a measured one from the Crystallography Open Database"}, "values": {"r²SCAN_gap_without_the_coupling_eV": 6.1, "r²SCAN_gap_with_the_coupling_eV": 6.1, "valence_top_at": "Γ", "conduction_bottom_at": "Γ", "valence_spin_splitting_meV": 0, "valence_spin_splitting_coefficient_α_eV_Å": "under 0.05", "conduction_spin_splitting_meV": 0, "conduction_spin_splitting_coefficient_α_eV_Å": "under 0.05"}, "ground_state": {"method": "r²SCAN", "program": "dft", "energy_above_hull_meV_per_atom": 0, "magnetic_order": "none"}, "notes_on_the_results": {"notes": ["Without the coupling, neither edge is a threefold level that lies clear of the other bands, so no split-off energy is given.", "Spins at the valence edge: the band's two branches lie within 1 meV of each other. Near Γ they have no splitting that is linear in k, or one with a coefficient under 0.05 eV Å.", "Spins at the conduction edge: the band's two branches lie within 1 meV of each other. Near Γ they have no splitting that is linear in k, or one with a coefficient under 0.05 eV Å."]}, "run_times": {"this_property": ["r²SCAN+SOC single point with band energies (56 atoms, 3×3×3 k-mesh, with a search for the band edges over many further k-points): 4.0 min on 16 vCPUs (AMD EPYC)."]}}